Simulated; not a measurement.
{"formula": "CaTaNb2O8", "space_group": "Cmmm", "property": "Bader charges", "method": {"name": "r²SCAN, with Bader's analysis of the density", "program": "our DFT code", "known_error": "In our tests on over 100 crystals, our DFT code's and VASP's mean charges of an element differed by 0.01 e in the median, and by about 0.3 e at most, in perchlorates, where our DFT code's match a calculation with all the electrons."}, "notes": ["A Bader charge is not an oxidation state: in a salt it's usually smaller, and in an alloy it also counts how the atoms share the space.", "Our own script averages the atoms' charges, and gives any maximum of the density on a bond between two like atoms of a non-metal or metalloid to those atoms.", "Electrons between the atoms, as in an electride, count as an atom's unless the density has a maximum there.", "The values leave out spin–orbit coupling.", "The remaining notes are on the crystal's structure and ground state.", "Without a U, r²SCAN can turn an insulating oxide or halide with moments into a metal.", "r²SCAN can give a metal moments that are too large, or that the real one lacks, and can choose the wrong order."], "caution": "The crystal's structure or ground state is in some doubt; see the notes after the results.", "values": {"mean_charges_e": {"Ca": 1.61, "Ta": 3.06, "Nb": 2.71, "O": -1.26}, "mean_basin_volumes_Å3": {"Ca": 11.1, "Ta": 8.9, "Nb": 10.0, "O": 13.6}}, "structure": {"cell": {"a": 6.715, "b": 6.934, "c": 6.393}, "sites": [["Ca", "2a", 0, 0, 0], ["Ta", "2d", 0, 0, 0.5], ["Nb", "4l", 0, 0.5, 0.2523], ["O", "4i", 0, 0.3267, 0], ["O", "4j", 0, 0.2904, 0.5], ["O", "8o", 0.2082, 0, 0.2829]], "relaxed_in": "r²SCAN", "starting_structure": "a calculated one from the Alexandria database"}, "ground_state": {"method": "r²SCAN", "program": "our DFT code", "energy_above_hull_meV_per_atom": 83, "magnetic_order": "ferromagnetic", "kind_of_order_is_decided_in_this_method": false}, "notes_on_the_results": {"notes": ["The remaining notes are on the crystal's structure and ground state.", "The magnetic order is undecided, since the lowest states are too close to rank with confidence."]}, "run_times": {"this_property": ["Our DFT code, r²SCAN single point with Bader charges (12 atoms, 600 k-points, spin-polarised): 17 s on 16 vCPUs (AMD EPYC)."]}}